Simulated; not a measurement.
{"formula": "Ti2TaPd9", "space_group": "P4/mmm", "property": "altermagnetism and spin splitting", "method": {"name": "r²SCAN", "program": "dft", "known_error": "Its classing of a given order agreed with a second analysis for all 137 antiferromagnets in our tests, so it is as sure as the calculated order and structure."}, "notes": ["The values leave out spin–orbit coupling.", "The remaining notes are on the crystal's structure and ground state.", "r²SCAN can give a metal moments that are too large, or that the real one lacks, and can choose the wrong order."], "structure": {"cell": {"a": 3.915, "c": 11.722}, "sites": [["Ti", "2g", 0, 0, 0.339], ["Ta", "1a", 0, 0, 0], ["Pd", "1c", 0.5, 0.5, 0], ["Pd", "2e", 0, 0.5, 0.5], ["Pd", "2h", 0.5, 0.5, 0.3321], ["Pd", "4i", 0, 0.5, 0.1655]], "relaxed_in": "r²SCAN", "starting_structure": "a calculated one from the Alexandria database"}, "values": {"is_altermagnet": false, "largest_spin_moment_within_a_sphere_μB": 0.54}, "ground_state": {"method": "r²SCAN", "program": "dft", "energy_above_hull_meV_per_atom": 51, "magnetic_order": "antiferromagnetic"}, "notes_on_the_results": {"notes": ["In the calculated order, spins are opposed in all of the Ti–Ti pairs at 3.78 Å and in all at 3.91 Å. The real crystal's pattern can be another.", "It isn't an altermagnet, since a translation takes one spin's atoms to the other's, which makes the two spins' bands the same at every k-point. None of the orders that were searched is one."]}}